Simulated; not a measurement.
{"formula": "PbTe", "space_group": "Fm-3m", "property": "point defect", "of": {"defect": "Tl on Pb's site"}, "method": {"name": "HSE06 supercell at one k-point, with the atoms held where r²SCAN+rVV10 left them after a search in PBEsol, and corrected for its size", "program": "VASP 6.6.1, with our DFT code for the band gap and the permittivities, our DFT code for the step to the valence-band top, and pydefect 0.10.1 for the correction", "known_error": "Only two deep acceptors' levels were checked, which were 0.06 and 0.13 eV deeper than measured; it binds localised holes less deeply than our study in r²SCAN, by up to 2 eV in the widest gaps. Any check of this hybrid's levels against measurement, here or in the notes, used r²SCAN's step from the supercell's highest filled level to the valence-band top. None was repeated with the hybrid's own step, which is used here. That step is calculated in our DFT code, and is taken to be the same in VASP."}, "notes": ["Spin–orbit coupling is left out, and could move a level in the 6p shell of Tl by half an eV or more, though hardly one in its 6s shell.", "Only the nearest neighbours are listed, so longer bonds may be left out.", "The remaining notes are on the crystal's structure and ground state.", "The ground state's two gaps alone don't show whether spin–orbit coupling has inverted the bands.", "Without spin–orbit coupling, the gap in r²SCAN+rVV10 of a compound of Pb, Bi or Po can be far wider than the real one, as it is in PbTe and Bi₂Te₃.", "With spin–orbit coupling a gap in r²SCAN+rVV10 is usually too narrow, unless the bands are inverted, so it needn't be nearer the real one than the gap without."], "caution": "Some of these results are doubtful; see the notes after them.", "values": {"host_band_gap_eV": 1.15, "stable_charges": [0, -1], "further_charges_may_be_stable": true, "transition_levels": [{"charges": "0/-1", "above_valence_band_eV": null, "below_conduction_band_eV": null}]}, "structure": {"cell": {"a": 6.49}, "sites": [["Pb", "4a", 0, 0, 0], ["Te", "4b", 0.5, 0.5, 0.5]], "relaxed_in": "r²SCAN+rVV10", "starting_structure": "a calculated one from the Materials Project"}, "ground_state": {"method": "r²SCAN+rVV10", "program": "our DFT code", "energy_above_hull_meV_per_atom": 0, "magnetic_order": "none"}, "notes_on_the_results": {"notes": ["Charges from +1 to −1 were calculated, in a supercell of 54 atoms whose images lie 13.8 Å apart. There, at one mean-value k-point, away from Γ, VASP relaxed six defect structures with PBEsol, and then, with r²SCAN+rVV10, the best at each charge that the defect held. A relaxation stops, often at its first step in the second functional, once it is predicted to gain under 4 meV more in the first or 8 meV in the second, and that gain is counted. One that runs out of steps may have up to 50 meV left. The size correction (after Kumagai and Oba) uses a static permittivity of over 200.", "VASP then ran HSE06 on four of the defect's structures and on the perfect cell, with the atoms held. Those are the states that were stable in r²SCAN or might become so, and the hybrid hasn't tested any other charge. The valence-band top is the perfect cell's highest level, moved by HSE06's own step from its k-point to the true top, and the gap of 1.1 eV is HSE06's by our DFT code. These values leave out spin–orbit coupling, which narrows the ground state's gap by 0.93 eV. The step from the perfect cell's highest filled level to the valence-band top is 0.33 eV, by two HSE06 runs in our DFT code on r²SCAN+rVV10's structures: the perfect supercell at its one k-point, and the crystal's own cell on a k-mesh. Having only one k-point shifts that level, usually downwards through the exact exchange, and counting the step from it cancels that error.", "A carrier is widely spread in the hybrid. In so small a cell its exchange with itself and the size correction then make its level too deep, so that isn't settled. In our tests such acceptors came out 0.15 to 0.35 eV deeper than measured.", "As the Fermi level rises through the gap, the defect's charge goes from 0 to −1. (0/−1) isn't settled, and came out 0.02 eV above the valence-band top and 1.13 eV below the conduction-band bottom. No positive state was found to be stable in the gap (but no starting structure put a second hole into the first one's distortion).", "Counting from the valence-band top, the study from r²SCAN+rVV10's energies, in the same gap, has (0/−1) at 0.04 eV. That study's energy at a charge of 0 isn't plain r²SCAN's, whose self-interaction tends to spread a carrier. The trapped hole's energy is taken from its orbital, as calculated in the same structure without that carrier.", "At a charge of −1, it has 6 Te at 3.33 Å, where Pb had 6 Te at 3.25 Å. At a charge of 0, with one unpaired electron and 66% of the atoms' spin on one Tl and five Te, it has 6 Te at 3.27 to 3.31 Å, where Pb had 6 Te at 3.25 Å.", "At a charge of 0 a carrier has a wide orbital, which in so small a cell gains up to 0.07 eV too much by exchange with itself, so it may be bound that much less.", "The remaining notes are on the crystal's structure and ground state.", "The crystal's relaxation began in space group Pnma with 8 atoms in the primitive cell, and ended within 0.03 Å of the higher symmetry of space group Fm-3m."]}, "run_times": {"this_property": ["Our DFT code, r²SCAN single point, 2 runs (2 atoms): 5 s (5×5×5 k-mesh) and 5 s (8×8×8 k-mesh) on 4 vCPUs (AMD EPYC).", "Our DFT code, r²SCAN single point with band energies, 3 runs (2 atoms): from 5 s (7×7×7 k-mesh, bands at 4 k-points) to 6 s (5×5×5 k-mesh, bands at 13 k-points) on 4 vCPUs (AMD EPYC), summing to 17 s.", "Our DFT code, HSE06 single point with band energies (2 atoms, 6×6×6 k-mesh, bands at 1 k-point): 8 s on 16 vCPUs (AMD EPYC).", "Our DFT code, r²SCAN DFPT Γ-point phonons, permittivity and Born charges with their ground state (2 atoms, 7×7×7 k-mesh, 11×11×11 k-mesh for the density and further k-points of its own for the field's response): 56 s on 4 vCPUs (AMD EPYC).", "Our DFT code, r²SCAN DFPT Γ-point phonons with their ground state (2 atoms, 11×11×11 k-mesh): 16 s on 4 vCPUs (AMD EPYC).", "pydefect, finite-size charge corrections, 11 runs: 1 to 2 s each on 4 vCPUs (AMD EPYC), summing to 21 s.", "Our DFT code, HSE06 single point of the perfect supercell for the step to the valence-band top (54 atoms, 1 k-point): 47 s on 16 vCPUs (Intel Xeon).", "Our DFT code, HSE06 single point with band edges for the step to the valence-band top (2 atoms, 392 k-points): 14 s on 16 vCPUs (Intel Xeon).", "Its runs, timed or not, include those on the perfect crystal, and the semilocal search for the defect's structures."]}}